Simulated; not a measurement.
{"formula": "Cu3VTe2Se2", "space_group": "Cmm2", "property": "second-order optical susceptibility", "method": {"name": "r²SCAN perturbation theory to third order, for the electrons at low frequency with the ions held", "program": "The DFT code, with our own scripts for the figures over directions", "known_error": "In our tests on CdTe, ZnGeP₂, GaAs and ZnO, whose gaps in r²SCAN are under 1.5 eV, the largest entries were 1.2, 1.2, 1.35 and 3.2 times those measured with infrared light (ZnO's by Zu et al., arXiv:2304.14532), and a smaller entry was far rougher."}, "notes": ["The response has local fields but no excitons, and keeps r²SCAN's own gap, which is about 0.7 eV on its k-mesh, though a mesh can miss the band edges.", "d is half of χ⁽²⁾, in Voigt's notation with x, y and z along a, b and c. Symmetry, and Kleinman's at low frequency, gives the entries that aren't listed, and all change sign in the inverted crystal.", "A powder's d is Kurtz and Perry's root mean square over orientations, which ignores phase matching. The largest d is a size, without its sign.", "Copper's filled 3d levels lie too high in r²SCAN, which often makes the gap far too narrow, so the electrons' response may be several times too large.", "The values leave out spin–orbit coupling.", "The remaining notes are on the crystal's structure and ground state.", "r²SCAN puts Cu's and Ag's filled d levels too high, so such a compound's gap is typically 0.6 to 1.1 eV too narrow, and can close."], "structure": {"cell": {"a": 8.005, "b": 8.27, "c": 5.734}, "sites": [["Cu", "2a", 0, 0, 0], ["Cu", "4c", 0.25, 0.25, 0.4843], ["V", "2a", 0, 0, 0.4897], ["Te", "4d", 0.2613, 0, 0.7469], ["Se", "4e", 0, 0.2317, 0.2541]], "relaxed_in": "r²SCAN", "starting_structure": "a calculated one from the Materials Project"}, "values": {"powder_d_pm_per_V": 16.3, "largest_d_with_pump_and_harmonic_polarised_alike_pm_per_V": 26.2, "light_polarised_for_that_d": "at θ = 59° from z and φ = 0° from x", "d_pm_per_V": {"d31": 25.1, "d33": -17.4, "d32": -3.6}, "refractive_indices_for_light_polarised": {"along a": 3.088, "along b": 2.961, "along c": 2.946}, "miller_ratio_pm_per_V": 0.032}, "ground_state": {"method": "r²SCAN", "program": "dft", "energy_above_hull_meV_per_atom": 2, "magnetic_order": "none"}, "notes_on_the_results": {"notes": ["Miller's ratio is the powder's d over the cube of the mean linear susceptibility. The run bounds its own numerical error at 0.31 pm/V in an entry of d."]}, "run_times": {"this_property": ["r²SCAN DFPT Raman tensors and χ⁽²⁾ with their ground state (8 atoms, 4×4×4 k-mesh, 7×7×7 k-mesh for the density and further k-points of its own for the field's response): 2.4 min on 16 vCPUs (Intel Xeon)."]}}